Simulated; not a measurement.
{"formula": "La2Ni3IrGe4", "space_group": "P-4m2", "property": "Bader charges", "method": {"name": "r²SCAN, with Bader's analysis of the density", "program": "our DFT code", "known_error": "In our tests on over 100 crystals, our DFT code's and VASP's mean charges of an element differed by 0.01 e in the median, and by about 0.3 e at most, in perchlorates, where our DFT code's match a calculation with all the electrons."}, "notes": ["Sites are numbered by element in the order of the structure's list, and are given only where an element's atoms differ by 0.05 e or more.", "A Bader charge is not an oxidation state: in a salt it's usually smaller, and in an alloy it also counts how the atoms share the space.", "Our own script averages the atoms' charges, and gives any maximum of the density on a bond between two like atoms of a non-metal or metalloid to those atoms.", "Electrons between the atoms, as in an electride, count as an atom's unless the density has a maximum there.", "The values leave out spin–orbit coupling.", "The remaining notes are on the crystal's structure and ground state.", "r²SCAN can give a metal moments that are too large, or that the real one lacks, and can choose the wrong order."], "caution": "The crystal's structure or ground state is in some doubt; see the notes after the results.", "values": {"mean_charges_e": {"La": 1.55, "Ni": -0.38, "Ir": -1.07, "Ge": -0.22}, "charges_of_unlike_sites_e": {"Ni1": -0.12, "Ni2": -0.51, "Ge1": -0.27, "Ge2": -0.26, "Ge3": -0.18}, "mean_basin_volumes_Å3": {"La": 20.3, "Ni": 14.4, "Ir": 21.8, "Ge": 17.1}}, "structure": {"cell": {"a": 4.183, "c": 9.956}, "sites": [["La", "2g", 0, 0.5, 0.257], ["Ni", "1a", 0, 0, 0], ["Ni", "2g", 0, 0.5, 0.6211], ["Ir", "1b", 0.5, 0.5, 0], ["Ge", "1c", 0.5, 0.5, 0.5], ["Ge", "1d", 0, 0, 0.5], ["Ge", "2g", 0, 0.5, 0.8664]], "relaxed_in": "r²SCAN", "starting_structure": "a calculated one from the Alexandria database"}, "ground_state": {"method": "r²SCAN", "program": "our DFT code", "energy_above_hull_meV_per_atom": 15, "magnetic_order": "ferromagnetic", "kind_of_order_is_decided_in_this_method": false}, "notes_on_the_results": {"notes": ["The remaining notes are on the crystal's structure and ground state.", "The magnetic order is undecided, since the lowest states are too close to rank with confidence."]}, "run_times": {"this_property": ["Our DFT code, r²SCAN single point with Bader charges (10 atoms, 576 k-points, spin-polarised): 58 s on 16 vCPUs (Intel Xeon)."]}}